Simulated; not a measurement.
{"formula": "NiBO3", "space_group": "R-3c", "property": "optical response and colour of a metal", "method": {"name": "r²SCAN+U (U = 2.4 eV on Ni)", "program": "dft", "known_error": "In our tests on 21 metals, its reflectance near 633 nm missed the measured one by 4 percentage points in the median, but by 19 to 28 in copper, TiN and AuAl₂, and in an earlier test by 38 in VN."}, "notes": ["The spectrum is that of independent particles, without local fields or spin–orbit coupling. The free electrons' damping isn't calculated, but taken as 0.1 eV. The transitions between bands are smeared by 0.1 eV, and their lifetimes, which would smooth peaks and dips, are left out.", "A reflectance is a flat surface's at normal incidence, and the colour is that of its mirror reflection in daylight. They and ε are means over polarisations. The film is free-standing and has that mean ε, and the sunlight is AM1.5G. The sphere is far smaller than the wavelength, and a value for a range is a mean over photon energy.", "These are the figures of the magnetic order that is given, and can change much with that order. The plasma energy and colour can be far off if the moments are false.", "The lowest plasmon is taken as the first energy at which ε₁ rises through zero with an ε₂ under 2, or under 5 if that zero is sharp.", "The remaining notes are on the crystal's structure and ground state.", "r²SCAN+U can choose the wrong magnetic order, or give one to a crystal that really has none."], "caution": "The crystal's structure or ground state is in some doubt; see the notes after the results.", "values": {"unscreened_plasma_energy_of_free_electrons_eV": 2.19, "polarisation_of_plasmon_and_onset": "none, as they are those of the mean ε", "lowest_plasmon_eV": null, "interband_onset_eV": null, "reflectance_percent": {"450 nm": 11, "550 nm": 24, "633 nm": 25, "650 nm": 25}, "permittivity_at_633_nm": {"ε1": 0.5, "ε2": 4.1}, "interband_ε2": {"0.5 eV": 23, "0.75 eV": 16, "1 eV": 11, "1.25 eV": 6.5, "1.5 eV": 4.0, "2 eV": 4.0, "3 eV": 2.7, "5 eV": 1.7}, "colour_CIELAB": {"L*": 55, "a*": -1, "b*": 22, "C*": 22}, "sunlight_absorbed_by_an_opaque_piece_percent": 65, "daylight_through_a_10_nm_film_percent": 71, "width_of_hyperbolic_range_eV": 0.0, "absorption_of_a_small_sphere_in_water_um2_per_um3": {"400 to 700 nm": 25, "700 to 1350 nm": 21}, "mean_interband_ε2_from_800_to_2500_nm": 12}, "structure": {"cell": {"a": 4.531, "c": 14.175}, "sites": [["Ni", "6b", 0, 0, 0], ["B", "6a", 0, 0, 0.25], ["O", "18e", 0.3028, 0, 0.25]], "relaxed_in": "r²SCAN+U (U = 2.4 eV on Ni)", "starting_structure": "a calculated one from the Open Quantum Materials Database"}, "ground_state": {"method": "r²SCAN+U", "program": "dft", "energy_above_hull_meV_per_atom": 80, "magnetic_order": "ferromagnetic"}, "notes_on_the_results": {"notes": ["The free electrons' plasma energy is 2.19 eV (2.2 across c and 2.3 along c). The mean ε₁ first rises through zero at 1.72 eV, but with an ε₂ of 4.1 that is too damped to count as a plasmon. With such a loss a zero counts only if its width is under a fifth of its energy, and this one's width is more than that energy. The mean ε has no plasmon up to 24 eV.", "Up to 8 eV, the mean ε₂ of the transitions between bands has local peaks of 2.8 at 3.0 eV, 2.8 at 4.3 eV and 2.5 at 5.8 eV. It is already over 1 at 0.3 eV, the lowest energy that is looked at, so no onset is given.", "At 633 nm, depending on the polarisation, it reflects 28% across c and 21% along c, a contrast of 7 points.", "Between 0.5 and 5 eV, a small sphere of it in water absorbs with its most prominent peak at 2.32 eV, where its cross-section for each volume is 33 μm² per μm³ and ε is −0.23 + 3.6i for the polarisation that absorbs most. The sphere's plasmon needs ε₁ near −3.5 and a small ε₂.", "From 1.67 eV to 1.83 eV, ε₁ is negative for one polarisation and positive for another, and that is the widest of several such stretches. But to count as hyperbolic it has to be larger in size than ε₂ in both, and no such range is 0.05 eV wide. Within that stretch it comes nearest at 1.79 eV, where ε is 0.52 + 4.6i across c and −0.41 + 3.1i along c.", "The remaining notes are on the crystal's structure and ground state.", "The crystal comes out as a metal with its U, which suits insulators: a U favours moments, and an order of charges or orbitals that would open a gap can be missed."]}, "run_times": {"this_property": ["r²SCAN+U single point with independent-particle optics (10 atoms, 1,600 k-points, 41 empty bands, spin-polarised): 7.8 min on 16 vCPUs (AMD EPYC)."]}}